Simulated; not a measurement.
{"formula": "La6RuGa2", "space_group": "P-62m", "property": "Mössbauer parameters", "of": {"nucleus": "99Ru"}, "method": {"name": "r²SCAN", "program": "dft", "known_error": "In our tests its isomer shifts missed 11 measured ones by 0.06 mm/s on average, of a range of 1.9."}, "notes": ["The parameters are for atoms at rest. Velocities are for the γ ray of 89.4 keV. The coupling is eQVzz, for the excited level's tabulated quadrupole moment Q of +231 mb (Stone, IAEA, INDC(NDS)-0833, 2021).", "The isomer shift is against Ru metal, from the density at the nucleus by a straight line that is fitted to the measured shifts of 11 sites. Four of those are complex ions, which we calculated in salts of our own choice. We haven't compared this nucleus's calculated couplings with measured ones."], "values": {"sites": {"Ru": {"isomer_shift_mm_per_s": 0.1, "quadrupole_coupling_mm_per_s": -0.12, "Vzz_1e21_V_per_m2": -1.57, "asymmetry": 0, "Vzz_axis": "along c"}}}, "structure": {"cell": {"a": 8.139, "c": 4.568}, "sites": [["La", "3f", 0.4154, 0, 0], ["La", "3g", 0.76, 0, 0.5], ["Ru", "1a", 0, 0, 0], ["Ga", "2d", "1/3", "2/3", 0.5]], "relaxed_in": "r²SCAN", "starting_structure": "a calculated one from the Alexandria database"}, "ground_state": {"method": "r²SCAN", "program": "dft", "energy_above_hull_meV_per_atom": 37, "magnetic_order": "none"}, "notes_on_the_results": {"notes": ["By Löwdin's projections, Ru's d orbitals hold 7.46 electrons, and dxy + dx²−y² − (dxz + dyz)/2 − dz² is −0.01, with z along the axis of Vzz. These counts move charge from anions to cations, so they compare only between sites with like neighbours, and to about 0.03 electron. A positive imbalance makes Vzz more positive, but uneven p orbitals, which aren't counted, often outweigh it."]}, "run_times": {"this_property": ["r²SCAN single point with electric field gradients (9 atoms, 1,800 k-points): 25 s on 16 vCPUs (AMD EPYC).", "r²SCAN single point with electric field gradients (9 atoms, 896 k-points): 68 s on 4 vCPUs (AMD EPYC).", "r²SCAN single point (9 atoms, 396 k-points): 39 s on 4 vCPUs (AMD EPYC).", "Together these used 14 vCPU-minutes."]}}